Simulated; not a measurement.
{"material": "amorphous Zn₅₀Ge₂₆Sn₂₄ oxide", "family": "amorphous oxide semiconductors", "design": {"base": "Zn", "second": "Sn", "second_percent": 24, "third": "Ge", "third_percent": 26, "fourth": null, "fourth_percent": 0}, "nominal_atomic_percent": {"Ge": 10.4, "O": 60.0, "Sn": 9.6, "Zn": 20.0}, "method": "One cell of this glass, which learned potentials quenched from the melt and DFT then relaxed. One cell's values scatter about the glass's. Springs kept the hot anions from pairing. So fast a quench leaves more disorder than a real glass has, and the composition may really crystallise or unmix. VASP then calculated the cells in r²SCAN+rVV10 at one k-point, without spin. A cell counts as relaxed if no force is over 0.15 eV/Å. A learned potential proposes how the ions follow a strain or a field, and directions in which it slides are pinned. That can leave one cell's modulus a fifth too high. The moduli are Voigt's averages, an upper bound. Neighbours are counted within 1.32 times the cation's usual distance to its three nearest anions, and their means are over the cations. The mean bond length averages each kind of bond's median. The formation energy is from the elements' crystals and molecules, whose runs had their own cutoff and k-meshes, with no correction. The electrons' responses are plain r²SCAN's. ε∞ is from our DFT code, by perturbation theory on a 3×3×3 mesh, with the cells as VASP had relaxed them. The ions' part of κ is VASP's, with Born charges from a finite field at one k-point. The spectrum is VASP's, of independent electrons on a 3×3×3 mesh, with the empty bands raised by HSE06's shift. Tauc's line is fitted where α is 30,000 to 200,000 per cm, and no gap is given where it ends well below the cells' lowest transitions. The index is at 633 nm, from our DFT code's ε∞, with that spectrum's dispersion.", "check_against_measurements": {"summary": "Against measurements on dense films and bulk glasses of oxides and oxynitrides, this method's mean error, and its root-mean-square error in a change, were: density 1% low and 5% (45 cases); Young's modulus 18% low and 21% (29 cases); index 1% high and 3% (34 cases); dielectric constant κ 3% low and 37% (76 cases); Tauc gap 13% low and 23% (31 cases, and 1 with no value). Over amorphous materials of all sorts, they were 1% high and 2% for 50 bond lengths, and 1% high and 13% for 53 coordination numbers. No formation energy or thermal conductivity was compared. Those cases had ε∞ from VASP's finite field at one k-point, so the index and κ with our DFT code's ε∞ haven't been compared with measurements.", "properties": {"density": {"bar": "met", "least_change_taken_as_resolved": "12%"}, "Young's modulus": {"bar": "missed, with an error in a change of 21% (23% among films), against a bar of 11% and 64% for predicting no change", "least_change_taken_as_resolved": "26%"}, "refractive index": {"bar": "missed, with an error in a change of 4.1% among films, against a bar of 3.5% and 19% for predicting no change", "least_change_taken_as_resolved": "7%"}, "dielectric constant κ": {"bar": "missed, with an error in a change of 37% (45% among films), against a bar of 15% and 90% for predicting no change", "least_change_taken_as_resolved": "57%"}, "mean bond length": {"bar": "missed, with an error in a change of 2.7% among films, against a bar of 2% and 22% for predicting no change", "least_change_taken_as_resolved": "4%"}, "mean coordination number": {"bar": "missed, with an error in a change of 13% (15% among films), against a bar of 10% and 69% for predicting no change", "least_change_taken_as_resolved": "17%"}}}, "atoms_in_the_cell": {"Ge": 10, "O": 60, "Sn": 10, "Zn": 20}, "density_g_per_cm3": 5.36, "youngs_modulus_gpa": 94.853, "mean_coordination": 4.725, "mean_bond_length_angstrom": 1.96, "formation_energy_ev_per_atom": -1.681, "static_dielectric_constant": 10.963, "refractive_index": 1.962, "bulk_modulus_gpa": 86.021, "shear_modulus_gpa": 36.032, "electronic_dielectric_constant": 3.702, "hse06_gap_between_levels_at_gamma_ev": 2.764, "failures": [], "structure_from_the_learned_potential": {"cubic_cell_side_angstrom": 10.938, "positions_angstrom": {"Ge": [[4.023, 6.72, 10.048], [0.415, 10.655, 8.01], [7.749, 7.487, 3.392], [4.298, 9.17, 1.363], [3.372, 9.646, 4.406], [5.499, 3.015, 1.744], [9.953, 6.693, 4.931], [0.583, 3.307, 2.127], [1.526, 5.89, 0.1], [7.247, 1.307, 6.05]], "O": [[10.887, 10.531, 0.246], [8.286, 6.312, 4.588], [7.143, 8.059, 6.945], [7.122, 5.147, 7.575], [6.216, 2.957, 8.749], [4.789, 7.681, 0.501], [0.154, 7.254, 0.168], [1.393, 9.564, 8.895], [4.48, 7.224, 8.362], [2.971, 2.078, 5.854], [4.937, 4.642, 2.187], [10.56, 5.346, 5.852], [2.285, 6.304, 1.735], [0.671, 1.45, 8.515], [3.583, 1.188, 8.836], [6.336, 8.315, 3.965], [5.301, 1.805, 2.978], [3.249, 5.207, 10.624], [1.767, 3.672, 3.379], [0.897, 9.023, 1.998], [2.397, 7.442, 10.224], [9.347, 2.171, 10.166], [1.74, 6.817, 7.283], [8.789, 8.756, 0.6], [2.656, 6.178, 4.418], [8.326, 0.354, 1.879], [1.777, 8.807, 4.692], [1.244, 3.798, 7.072], [1.071, 1.829, 1.304], [10.757, 2.333, 5.165], [10.702, 0.031, 3.423], [6.71, 10.756, 6.815], [8.984, 8.729, 3.366], [7.213, 3.214, 1.402], [7.406, 7.916, 9.7], [3.825, 4.044, 8.099], [7.532, 6.417, 2.004], [10.827, 6.584, 3.435], [2.959, 10.05, 0.641], [6.998, 0.415, 10.073], [5.915, 2.482, 5.808], [4.097, 8.568, 5.828], [0.875, 5.092, 9.563], [3.646, 8.612, 2.929], [9.628, 10.241, 8.21], [8.421, 1.918, 7.213], [0.503, 4.524, 0.891], [10.083, 8.187, 5.84], [9.814, 3.266, 2.602], [5.66, 5.716, 10.085], [4.973, 10.563, 4.607], [7.818, 0.924, 4.458], [5.816, 9.998, 1.462], [2.642, 0.266, 3.818], [4.752, 2.475, 0.268], [0.753, 10.757, 6.322], [9.774, 7.006, 8.492], [8.795, 5.226, 10.84], [9.791, 4.096, 8.226], [4.925, 5.558, 5.981]], "Sn": [[1.624, 7.491, 3.168], [6.054, 9.2, 5.727], [9.179, 7.122, 10.438], [1.289, 9.039, 10.804], [2.578, 2.46, 7.784], [3.352, 6.69, 6.263], [6.464, 6.808, 8.377], [0.238, 5.606, 7.775], [9.788, 9.885, 1.926], [5.528, 3.992, 7.062]], "Zn": [[8.409, 0.689, 8.796], [10.229, 4.012, 10.202], [8.003, 3.654, 8.641], [7.137, 9.6, 10.928], [9.048, 8.512, 7.461], [9.508, 1.639, 3.759], [10.893, 9.67, 4.918], [10.342, 2.643, 7.045], [5.308, 1.277, 9.583], [8.555, 4.616, 1.777], [6.604, 0.273, 2.906], [0.175, 1.395, 10.527], [1.395, 1.201, 5.076], [4.358, 1.588, 4.65], [8.007, 1.661, 0.518], [3.219, 4.985, 2.954], [1.606, 0.128, 2.165], [0.925, 4.028, 5.098], [4.618, 3.904, 9.937], [5.893, 6.035, 1.12]]}}, "structure_relaxed_by_dft": {"cubic_cell_side_angstrom": 10.901, "positions_angstrom": {"Ge": [[4.01, 6.719, 10.024], [0.428, 10.633, 7.985], [7.697, 7.401, 3.322], [4.269, 9.142, 1.36], [3.351, 9.626, 4.391], [5.465, 2.995, 1.709], [9.874, 6.651, 4.922], [0.573, 3.27, 2.136], [1.517, 5.853, 0.125], [7.194, 1.296, 6.039]], "O": [[10.837, 10.472, 0.275], [8.222, 6.216, 4.522], [7.154, 8.084, 6.824], [7.247, 5.169, 7.618], [6.281, 2.997, 8.825], [4.784, 7.646, 0.52], [0.094, 7.165, 0.168], [1.369, 9.509, 8.883], [4.392, 7.408, 8.398], [2.951, 2.071, 5.798], [4.952, 4.632, 2.189], [10.475, 5.312, 5.864], [2.271, 6.24, 1.773], [0.73, 1.447, 8.523], [3.634, 1.201, 8.742], [6.281, 8.242, 3.882], [5.299, 1.814, 2.97], [3.256, 5.189, 10.626], [1.769, 3.649, 3.375], [0.86, 8.919, 2.006], [2.367, 7.4, 10.249], [9.363, 2.13, 10.18], [1.69, 6.819, 7.268], [8.718, 8.71, 0.563], [2.736, 6.119, 4.48], [8.316, 0.351, 1.93], [1.775, 8.751, 4.71], [1.245, 3.798, 7.026], [1.112, 1.816, 1.295], [10.684, 2.353, 5.098], [10.663, 10.897, 3.413], [6.542, 10.758, 6.808], [8.951, 8.623, 3.339], [7.17, 3.188, 1.312], [7.343, 7.869, 9.559], [3.859, 4.03, 8.004], [7.555, 6.353, 1.894], [10.817, 6.478, 3.465], [2.902, 10.001, 0.649], [7.0, 0.406, 10.025], [5.917, 2.546, 5.779], [4.102, 8.606, 5.815], [0.953, 5.026, 9.526], [3.614, 8.573, 2.922], [9.597, 10.249, 8.188], [8.399, 1.89, 7.146], [0.455, 4.509, 0.913], [10.014, 8.156, 5.815], [9.754, 3.209, 2.569], [5.62, 5.709, 9.959], [4.984, 10.539, 4.48], [7.755, 0.829, 4.459], [5.781, 9.988, 1.4], [2.614, 0.266, 3.797], [4.671, 2.444, 0.26], [0.789, 10.728, 6.299], [9.776, 7.005, 8.472], [8.71, 5.11, 10.673], [9.752, 4.076, 8.242], [5.111, 5.832, 6.356]], "Sn": [[1.631, 7.426, 3.204], [6.058, 9.214, 5.623], [9.081, 7.064, 10.37], [1.236, 8.964, 10.782], [2.58, 2.456, 7.72], [3.349, 6.755, 6.328], [6.332, 6.832, 8.163], [0.224, 5.57, 7.774], [9.733, 9.805, 1.924], [5.662, 3.99, 7.127]], "Zn": [[8.434, 0.813, 8.784], [10.328, 3.892, 10.158], [7.963, 3.986, 9.056], [7.063, 9.513, 10.783], [9.017, 8.518, 7.466], [9.421, 1.574, 3.717], [10.862, 9.63, 4.922], [10.187, 2.732, 6.936], [5.334, 1.286, 9.538], [8.537, 4.54, 1.72], [6.545, 0.232, 2.885], [0.247, 1.346, 10.487], [1.351, 1.223, 5.021], [4.338, 1.611, 4.611], [7.98, 1.594, 0.523], [3.234, 4.944, 2.956], [1.596, 0.089, 2.14], [0.925, 4.06, 5.076], [4.542, 3.876, 9.89], [5.878, 5.98, 1.048]]}}, "run_times": ["r²SCAN response to a field in our DFT code, 4 runs (100 atoms): 27 to 42 s each on one H100."]}